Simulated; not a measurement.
{"formula": "Ag6ZnAl3", "space_group": "P2_1/m", "property": "Bader charges", "method": {"name": "r²SCAN, with Bader's analysis of the density", "program": "our DFT code", "known_error": "In our tests on over 100 crystals, our DFT code's and VASP's mean charges of an element differed by 0.01 e in the median, and by about 0.3 e at most, in perchlorates, where our DFT code's match a calculation with all the electrons."}, "notes": ["Sites are numbered by element in the order of the structure's list, and are given only where an element's atoms differ by 0.05 e or more.", "A Bader charge is not an oxidation state: in a salt it's usually smaller, and in an alloy it also counts how the atoms share the space.", "Our own script averages the atoms' charges, and gives any maximum of the density on a bond between two like atoms of a non-metal or metalloid to those atoms.", "Electrons between the atoms, as in an electride, count as an atom's unless the density has a maximum there."], "values": {"mean_charges_e": {"Ag": -0.48, "Zn": 0.21, "Al": 0.88}, "charges_of_unlike_sites_e": {"Ag1": -0.51, "Ag2": -0.5, "Ag3": -0.24, "Ag4": -0.49, "Ag5": -0.7, "Ag6": -0.43}, "mean_basin_volumes_Å3": {"Ag": 18.7, "Zn": 14.0, "Al": 12.2}}, "structure": {"cell": {"a": 7.561, "b": 4.597, "c": 9.9, "beta": 108.71}, "sites": [["Ag", "2e", 0.016, 0.25, 0.1714], ["Ag", "2e", 0.194, 0.25, 0.9627], ["Ag", "2e", 0.1936, 0.25, 0.4695], ["Ag", "2e", 0.5982, 0.25, 0.0681], ["Ag", "2e", 0.598, 0.25, 0.5819], ["Ag", "2e", 0.7898, 0.25, 0.3617], ["Zn", "2e", 0.997, 0.25, 0.6625], ["Al", "2e", 0.3929, 0.25, 0.7701], ["Al", "2e", 0.4017, 0.25, 0.2705], ["Al", "2e", 0.8013, 0.25, 0.8726]], "relaxed_in": "r²SCAN", "starting_structure": "a calculated one from the Alexandria database"}, "ground_state": {"method": "r²SCAN", "program": "our DFT code", "energy_above_hull_meV_per_atom": 19, "magnetic_order": "none"}, "run_times": {"this_property": ["Our DFT code, r²SCAN single point with Bader charges (20 atoms, 270 k-points): 48 s on 16 vCPUs (Intel Xeon)."]}}